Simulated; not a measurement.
{"formula": "CoMnPtO6", "space_group": "P-31c", "property": "orbital make-up of the electronic states", "method": {"name": "r²SCAN+U (U = 2.3 eV on Co and 1.7 eV on Mn), with Löwdin's projections of the states", "program": "our DFT code", "known_error": "In our tests on eleven compounds of Cr to Ni, VASP's U, which acts on other orbitals than our DFT code's, gave the d states 1 to 9 points more of the valence edge, in one made the lowest empty state another band's, and moved the d states' centre up by up to 0.4 eV and the anion's p down by up to 0.6 in the five where those were compared, while another choice of orbitals often changes a share by 10 to 60% of itself."}, "notes": ["Our DFT code projects the states on free atoms' orbitals, made orthogonal by Löwdin's method, and our own script averages over energy, so counts and shares are approximate.", "A shell's centre is the mean energy of the middle 80% of its filled states, over all its element's atoms, and its marks are the means around their 10% and 90% points. Its count includes its share of the bonds, so a formally empty shell has one too.", "What a shell has below the lowest energy that is counted, as in the 2s bands of N, O and F, is left out, so its count can be short.", "Energies are from the Fermi level, and states are counted down to −12 eV. A shell may have gaps between its marks, so its centre is a mean and needn't be a level. Weight in a distant band can pull a mark far out, and the centre too.", "The U lowers the filled states of the shell that it acts on and raises the empty ones, so these figures depend on its size.", "Densities of states are of both spins, and are converged to about 5%, except beside narrow peaks and in dips. Those at the Fermi level are averaged over about 0.1 eV, so beside a steep edge they take in its tail.", "The rest of the states lies in shells that aren't named, such as most elements' outer s, or in no orbital, as between the atoms. Most metals' empty p shells aren't projected on, so their neighbours' counts and shares take in part of that weight.", "These states are calculated without spin–orbit coupling, which would split Pt 5d.", "The remaining notes are on the crystal's structure and ground state.", "r²SCAN+U can choose the wrong magnetic order, or give one to a crystal that really has none."], "caution": "The crystal's structure or ground state is in some doubt; see the notes after the results.", "values": {"filled_shells": {"Co 3d": {"electrons_per_atom": 7.1, "centre_eV": -2.83, "lower_mark_eV": -5.8, "upper_mark_eV": -0.8}, "Mn 3d": {"electrons_per_atom": 4.8, "centre_eV": -4.71, "lower_mark_eV": -7.0, "upper_mark_eV": -2.0}, "Pt 5d": {"electrons_per_atom": 7.4, "centre_eV": -4.68, "lower_mark_eV": -7.5, "upper_mark_eV": -0.8}, "O 2p": {"electrons_per_atom": 4.9, "centre_eV": -3.96, "lower_mark_eV": -7.2, "upper_mark_eV": -0.8}}, "states_at_the_fermi_level_per_eV_per_atom": 0.36, "mean_states_per_eV_per_atom_in_ranges_from_the_fermi_level": {"−1.5 to 0 eV": 0.69, "−0.3 to 0 eV": 0.59, "0 to 0.3 eV": 0.28, "0 to 1.5 eV": 0.2}, "shares_at_the_fermi_level_percent": {"O 2p": 66, "Pt 5d": 17, "Co 3d": 11, "Mn 3d": 3, "the rest": 2}, "states_at_the_fermi_level_per_eV_per_atom_of_its_element": {"Co 3d": 0.36, "Mn 3d": 0.11, "Pt 5d": 0.55, "O 2p": 0.36}}, "structure": {"cell": {"a": 4.864, "c": 8.283}, "sites": [["Co", "2c", "1/3", "2/3", 0.25], ["Mn", "2b", 0, 0, 0], ["Pt", "2d", "2/3", "1/3", 0.25], ["O", "12i", 0.0131, 0.344, 0.123]], "relaxed_in": "r²SCAN+U (U = 2.3 eV on Co and 1.7 eV on Mn)", "starting_structure": "a calculated one from the Alexandria database"}, "ground_state": {"method": "r²SCAN+U", "program": "our DFT code", "energy_above_hull_meV_per_atom": 134, "magnetic_order": "ferromagnetic"}, "notes_on_the_results": {"notes": ["Within 1.5 eV of the Fermi level the density of states, per eV and atom and averaged over about 0.1 eV, is highest (1.03) at −1.40 eV. It stays above half of that from −1.68 to −0.12 eV, which reaches beyond those 1.5 eV. Within 1.5 eV of the Fermi level it is lowest (0.092) at +0.50 eV.", "The remaining notes are on the crystal's structure and ground state.", "The electrons with a U may settle in several states, and this is the lowest that a search found in this cell.", "The crystal comes out as a metal with its U, which suits insulators: a U favours moments, and an order of charges or orbitals that would open a gap can be missed."]}, "run_times": {"this_property": ["Our DFT code, r²SCAN+U single point with density of states (18 atoms, 405 k-points, 2,048-point k-mesh for the density of states, spin-polarised): 53 s on 16 vCPUs (AMD EPYC)."]}}